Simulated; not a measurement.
{"formula": "Ca3V2O8", "space_group": "R-3m", "property": "elastic stiffness", "method": {"name": "r²SCAN, from the stresses under strains of about 1% with the atoms relaxed, at 0 K", "program": "dft", "known_error": "In our tests of r²SCAN on semiconductors and insulators without moments, the bulk modulus was typically 6% from the measured one (167 crystals), and the shear modulus 4%, mostly too high (57)."}, "notes": ["The constants are the independent ones, in Voigt's notation, with x along a and y in the plane of a and b.", "The remaining notes are on the crystal's structure and ground state.", "In our tests on thirteen oxides of pentavalent V, the gap in r²SCAN was from 13% narrower than the measured one to 30% wider, and more often wider."], "structure": {"cell": {"a": 5.523, "c": 18.821}, "sites": [["Ca", "3a", 0, 0, 0], ["Ca", "6c", 0, 0, 0.1962], ["V", "6c", 0, 0, 0.4038], ["O", "6c", 0, 0, 0.3145], ["O", "18h", 0.1642, 0.8358, 0.1005]], "relaxed_in": "r²SCAN", "starting_structure": "a calculated one from the Materials Project"}, "values": {"bulk_modulus_GPa": null, "shear_modulus_GPa": null, "young_modulus_GPa": null, "poisson_ratio": null, "elastically_stable": false, "elastic_constants_GPa": {"C11": 136, "C12": 59.9, "C13": 84.5, "C33": 256, "C44": -17.2, "C14": 12.6}, "density_g_per_cm3": 3.51}, "measured": ["Measured on Ca3(VO4)2 (II, trigonal, R3c): density 3.172 g/cm³."], "ground_state": {"method": "r²SCAN", "program": "dft", "energy_above_hull_meV_per_atom": 2, "magnetic_order": "none"}, "notes_on_the_results": {"notes": ["The crystal is mechanically unstable, and has no moduli: a strain in the proportions ε₁ = −0.1, ε₂ = 0.1, ε₄ = 1 lowers its energy."]}, "run_times": {"this_property": ["r²SCAN relaxation in a fixed cell for the elastic constants, 4 runs (13 atoms, 128 k-points, 5 steps): 9 to 13 s each on 16 vCPUs (AMD EPYC), summing to 46 s.", "r²SCAN relaxation in a fixed cell for the elastic constants (13 atoms, 128 k-points, 1 step): 8 s on 4 vCPUs (AMD EPYC).", "Together these used 13 vCPU-minutes."]}}